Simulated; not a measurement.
{"formula": "Ba3ZnPu2O9", "space_group": "P-3m1", "property": "relaxed structure and formation energy", "method": {"name": "r²SCAN", "program": "dft", "known_error": "On compounds of Pa to Cm in our tests, with or without rVV10, it missed over 50 measured formation enthalpies by 0.07 to 0.08 eV per atom and 147 volumes by 2.2% on average."}, "notes": ["A learned potential took the relaxation's first steps, and DFT finished it. No distortion of lower symmetry was looked for, except any that an order of spins or orbitals brings, so the crystal may be unstable against one.", "The values with spin–orbit coupling rest on a further run, with no atom moved and the spins started along c. All the others leave it out. With Pa to Cm we haven't tested the coupling's effect on the formation energy against measurement, and it can differ much between functionals and between programs.", "The hull is built from a list of measured and predicted phases of these elements, in the same method. Most of those were relaxed by a learned potential and then loosely by DFT, which in a few left the potential's cell as it was.", "In our tests the cohesive energies of Th to Cm missed by up to 1 eV per atom.", "The density takes Pu's mass number as 244.", "A label such as Ba1 counts that element's sites, in the structure's order.", "The formation energy is relative to bcc Ba, hcp Zn, distorted δ-Pu (not its usual form, antiferromagnetic in r²SCAN, unlike the real metal) and O₂ molecules.", "Our list of phases has no other structure of this formula, so none was compared.", "A partly filled 5f shell has several states in r²SCAN, and a calculation can end in one that is up to 0.1 eV per atom above the lowest, with another gap and another ranking of the magnetic orders.", "The moments on plutonium are the spins alone, without the orbital moment, which opposes the spin and is usually as large or larger. The real moments on plutonium, and their order, may be quite different, or they may vanish.", "Plutonium has no stable isotope, so this crystal is radioactive.", "Its gap is called direct or indirect in the zone of the magnetic cell, which is twice as large as the crystal's primitive cell and folds its bands. r²SCAN puts the filled 5f levels of plutonium too high and the empty ones too low, so the real gap may be much wider than r²SCAN's, as it was by 1.5 to 2 eV in our tests of three dioxides.", "r²SCAN can choose the wrong magnetic order, or give one to a crystal that really has none."], "values": {"formation_energy_eV_per_atom": -2.943, "energy_above_hull_meV_per_atom": 10, "cohesive_energy_eV_per_atom": 5.59, "band_gap_eV": 1.08, "gap_is_direct": false, "least_direct_gap_eV": 1.1, "density_g_per_cm3": 8.01, "volume_Å3_per_atom": 15.34, "magnetic_order": "antiferromagnetic", "kind_of_order_is_decided_in_this_method": true, "net_moment_μB_per_formula_unit": 0.0, "formation_energy_with_spin_orbit_eV_per_atom": -2.994, "band_gap_with_spin_orbit_eV": 1.04, "dimensions_of_bonding": 3, "is_polar": false, "nearest_neighbours_Å": {"Pu–O": 2.08, "Zn–O": 2.13, "Ba–O": 2.93}, "neighbours": {"Ba1": "12 O (6 at 3.00 and 6 at 3.02 Å) [BaO₁₂ cuboctahedron]", "Ba2": "12 O (3 at 2.93, 6 at 3.00 and 3 at 3.09 Å) [BaO₁₂ cuboctahedron]", "Zn": "6 O at 2.13 Å [ZnO₆ octahedron]", "Pu": "6 O (3 at 2.08 and 3 at 2.17 Å) [PuO₆ octahedron]", "O1": "2 Pu at 2.17 Å (180° apart) and 4 Ba (2 at 3.00 and 2 at 3.09 Å)", "O2": "1 Pu at 2.08 Å, 1 Zn at 2.13 Å and 4 Ba (1 at 2.93, 2 at 3.00 and 1 at 3.02 Å)"}, "shortest_distances_of_other_pairs_Å": {"Ba–Pu": 3.53, "Ba–Zn": 3.64}, "lowest_mixture_of_other_formulas": [{"formula": "Ba2PuO5", "space_group": "C2/c", "share_of_atoms": 0.533, "formation_energy_eV_per_atom": -3.04, "structure_is_from": "Alexandria"}, {"formula": "BaPuO3", "space_group": "Pnma", "share_of_atoms": 0.333, "formation_energy_eV_per_atom": -3.34, "structure_is_from": "the Materials Project"}, {"formula": "ZnO", "space_group": "P6_3mc", "share_of_atoms": 0.133, "formation_energy_eV_per_atom": -1.636, "structure_is_from": "the Materials Project"}], "energy_above_that_mixture_meV_per_atom": 10}, "structure": {"cell": {"a": 5.994, "c": 7.395}, "sites": [["Ba", "1a", 0, 0, 0], ["Ba", "2d", "1/3", "2/3", 0.3462], ["Zn", "1b", 0, 0, 0.5], ["Pu", "2d", "1/3", "2/3", 0.8232], ["O", "3e", 0.5, 0, 0], ["O", "6i", 0.1673, 0.8327, 0.6661]], "relaxed_in": "r²SCAN", "before_relaxation": {"source": "a calculated one from the Alexandria database", "space_group": "P-3m1", "cell": {"a": 6.038, "c": 7.474}, "sites": [["Ba", "1a", 0, 0, 0], ["Ba", "2d", "1/3", "2/3", 0.3504], ["Zn", "1b", 0, 0, 0.5], ["Pu", "2d", "1/3", "2/3", 0.8275], ["O", "3e", 0.5, 0, 0], ["O", "6i", 0.1685, 0.8315, 0.668]]}}, "notes_on_the_results": {"notes": ["Through its 12 O, Ba1 shares faces with 6 Ba, 2 Zn and 6 Pu, and corners with 12 Ba. Through its 12 O, Ba2 shares faces with 6 Ba, 3 Zn and 5 Pu, and corners with 12 Ba. Through its 6 O, Zn shares faces with 8 Ba, and corners with 6 Pu. Through its 6 O, Pu shares faces with 8 Ba, and corners with 3 Zn and 3 Pu (Pu–O–Pu 180°)."]}, "run_times": {"relaxation_and_ground_state": ["The learned potential PET-OMat, first guess at the structure, which DFT may not use (15 atoms): 13 s on 4 vCPUs (Intel Xeon).", "r²SCAN single point, 5 runs (15 atoms): from 18 s (100 k-points, light settings) to 56 s (144 k-points, spin-polarised, light settings) on 4 vCPUs (Intel Xeon), summing to 3.4 min.", "r²SCAN single point, 17 runs (spin-polarised): from 7 s (30 atoms, 50 k-points, light settings) to 5.0 min (30 atoms, 72 k-points, light settings) on 16 vCPUs, summing to 16 min.", "r²SCAN relaxation (15 atoms, 100 k-points, spin-polarised, 7 steps): 50 s on 16 vCPUs (Intel Xeon).", "r²SCAN single point with band energies, 4 runs (30 atoms, spin-polarised): from 12 s (36 k-points, bands at 9 k-points) to 43 s (144 k-points, bands at 35 k-points) on 16 vCPUs (AMD EPYC), summing to 2.0 min.", "r²SCAN+SOC single point with band energies (30 atoms, 36 k-points, bands at 9 k-points): 4.5 min on 16 vCPUs (Intel Xeon).", "Together these used 6.4 vCPU-hours."]}}